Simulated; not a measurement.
{"formula": "TlEuMo2O8", "space_group": "P4/nnc", "property": "surface energy and band edges", "of": {"face": "(1 0 0)", "termination": "2 O, with 2 O at 0.52 Å and TlEuMo2 at 1.23 Å beneath it as cut"}, "method": {"name": "r²SCAN on a slab, with HSE06 for the band edges that are marked so", "program": "dft", "known_error": "Magnets with a gap are untested, and on ten faces of other crystals ionisation energies were on average 0.8 eV too low in r²SCAN and 0.4 eV off in HSE06, and up to 1.7 and 1.1 too low."}, "notes": ["The slab was started in the crystal's magnetic order, and no other was tried at the face.", "Its f electrons can settle in other orbitals than the crystal's, which isn't checked directly. In our tests that moved a metal's surface energy by about 0.1 J/m², and made an oxide's far too high.", "The moments are sizes, for each element's outermost atoms, however deep those lie. Each is within a sphere whose radius is about 0.4 of its atom's shortest bond, so a change in that bond at the face changes the value by that alone.", "The cut breaks 6.7 Eu–O (2.42 Å) and 6.7 Tl–O (3.02 Å) bonds per nm², for the two new faces together.", "The slab's atoms weren't shaken in DFT, so any distortion that orders the orbitals at the face may have been missed. In our tests with a U on six faces whose ions have a choice of orbitals, shaking lowered two surface energies, by 12 and 23%.", "The slab is bare and stoichiometric. A learned potential (PET-OMat) chose its cut and starting positions, from which r²SCAN relaxed it, with its middle held. A reconstruction may have been missed.", "The remaining notes are on the crystal's structure and ground state.", "r²SCAN puts Eu's filled 4f levels too high, which narrows the gap of a compound of divalent Eu or closes it, and its volume can be 5% too small. It also binds trivalent Eu too weakly, by about 0.6 eV for each Eu atom beyond its usual error, in our test against measurement.", "Beside the open 4f shell of trivalent Ce, Eu or Yb, the gap in r²SCAN usually opens at the 4f levels, and was 4 to 8 times too narrow in our tests on five oxides.", "r²SCAN can choose the wrong magnetic order, or give one to a crystal that really has none."], "caution": "The crystal's structure or ground state is in some doubt; see the notes after the results.", "structure": {"origin_choice": 2, "cell": {"a": 6.261, "c": 9.482}, "sites": [["Tl", "2a", 0.25, 0.25, 0.25], ["Eu", "2b", 0.25, 0.25, 0.75], ["Mo", "4d", 0.25, 0.75, 0], ["O", "16k", 0.0537, 0.637, 0.1116]], "relaxed_in": "r²SCAN", "starting_structure": "a calculated one from the Materials Project", "slab": {"atoms": 72, "thickness_A": 18.8, "surface_cell": {"a": 6.26, "b": 9.48, "gamma": 90.0}}}, "values": {"surface_energy_J_per_m2": 0.4, "ionisation_energy_eV": 7.49, "electron_affinity_eV": 7.02, "ionisation_energy_hse06_eV": 8.16, "electron_affinity_hse06_eV": 5.41, "gap_at_face_eV": 0.47, "tensile_surface_stress_averaged_over_directions_N_per_m": 1.1, "outer_atoms_move_out_from_slab_middle_A": {"O": 0.01}, "moment_within_spheres_of_topmost_atoms_μB": {"Eu": 6.0}, "their_moment_within_spheres_in_the_crystal_μB": {"Eu": 5.99}}, "ground_state": {"method": "r²SCAN", "program": "dft", "energy_above_hull_meV_per_atom": 0, "magnetic_order": "ferromagnetic", "kind_of_order_is_decided_in_this_method": false}, "notes_on_the_results": {"notes": ["The values leave out spin–orbit coupling, which takes the crystal's gap from 0.47 to 0.49 eV, and can move both band edges.", "The remaining notes are on the crystal's structure and ground state.", "Its Eu has a moment of about 6 μB, which marks it as trivalent, or nearly so. The real trivalent ion has no moment in its ground state, since its orbital moment, which is left out here, cancels its spin. r²SCAN also puts its one empty majority-spin 4f level at or just above the Fermi level, which closes any real gap or makes it far too narrow.", "The magnetic order is undecided, since the lowest states are too close to rank with confidence.", "The gap depends on the order: in r²SCAN and on the same k-points, another state, with opposed spins and no net moment, has a gap that is 0.16 eV wider."]}, "run_times": {"this_property": ["The learned potential PET-OMat, first guess at the structure, which DFT may not use (24 atoms): 11 s on 4 vCPUs (Intel Xeon).", "The learned potential PET-OMat, screening and relaxations of candidate slabs, 4 runs: from 2.9 min (at most 96 atoms, 1 face) to 13 min (at most 96 atoms, 12 faces) on 16 vCPUs (Intel Xeon), summing to 24 min.", "r²SCAN relaxation in a fixed cell, 9 runs (spin-polarised, cell with vacuum): from 1.9 min (72 atoms, 12 k-points, 6 steps) to 24 min (144 atoms, 12 k-points, 6 steps) on 16 vCPUs (Intel Xeon), summing to 93 min.", "r²SCAN single point, 16 runs (spin-polarised): from 21 s (24 atoms, 90 k-points) to 18 min (144 atoms, 27 k-points, cell with vacuum) on 16 vCPUs (Intel Xeon), summing to 74 min.", "r²SCAN single point with band energies, 5 runs (spin-polarised): from 17 s (24 atoms, 75 k-points, bands at 1 k-point) to 22 min (144 atoms, 27 k-points, bands at 11 k-points, cell with vacuum) on 16 vCPUs (Intel Xeon), summing to 51 min.", "r²SCAN single point with band energies (24 atoms, 32 k-points, bands at 1 k-point, spin-polarised): 37 s on 4 vCPUs (Intel Xeon).", "HSE06 single point with band energies (24 atoms, 32 k-points, bands at 2 k-points, spin-polarised): 52 s on 16 vCPUs (AMD EPYC).", "HSE06 single point, 3 runs (spin-polarised, cell with vacuum): from 6.5 min (48 atoms, 6 k-points) to 26 min (96 atoms, 4 k-points) on 16 vCPUs (Intel Xeon), summing to 51 min.", "HSE06 single point (96 atoms, 8 k-points, spin-polarised, cell with vacuum): 51 min on 32 vCPUs (Intel Xeon).", "Together these used 105 vCPU-hours.", "These runs were for 4 cuts of its faces together."]}}